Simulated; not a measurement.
{"what": "the Hf 4f, Ti 2p, N 1s and O 1s XPS lines at a defect", "defect": "a vacancy of O", "place": "2.1 Å from the electrode's outer plane at interface 1", "stack": "amorphous HfO₂ and amorphous SiO₂ between TiN(001) electrodes with 1.7 more O per nm²", "series": ["XPS lines: A vacancy of O, in a stack of amorphous HfO₂ and amorphous SiO₂ between TiN(001) electrodes with 1.7 more O per nm², by its depth"], "model": "The clean cell has 311 atoms and an area of 116 Å², with sides of 10.8 and 10.8 Å. It repeats the electrode and the oxide with no vacuum, so it's a shorted capacitor with two interfaces, whose outer planes of metal are 23.0 Å apart. The amorphous HfO₂ lies at interface 1 and reaches 12.2 Å from it, and the amorphous SiO₂ at interface 2. The electrode is 5 atomic planes of rock-salt TiN(001). It has r²SCAN's lattice. The oxide has 2 O atoms beyond its formula for each interface. So thin a glass lies partly in layers along the electrodes. The clean stack has fields of its own, which a charged defect feels: its bands fall towards the boundary between the oxides from both sides, by about 1.2 eV through the SiO₂. The learned potential PET-MAD melted the oxide and cooled it over 19 ps to its bulk's density, with springs that kept the electrode whole, the silica fully bonded and the layers from mixing. r²SCAN took the lowest of 3 such stacks, tried 56 local disturbances on it (none of the last round lowered it by over 0.06 eV), and relaxed its atoms and period. It is one model, and a real interface has many structures. A barrier comes from a straight line through the oxide's inner potentials, extended towards the metal, though in a glass they can bend. ", "method": "XPS binding energies by ΔSCF in VASP 6.6.1, with plane waves to 420 eV and PAW potentials, in the meta-GGA r²SCAN, the meta-GGA LAK and the GGA PBEsol, each self-consistent. A binding energy is the total energy with one core electron taken from one atom, less the ground state's, with the atoms held. The valence electrons relax about the hole. The hole is spherical and has no spin, and the other core electrons are frozen, so there are no multiplets, spin–orbit splittings, satellites or widths. The structures were relaxed beforehand in our DFT code's r²SCAN. The runs have the one k-point (¼, ¼, 0), 0.2 eV of Gaussian smearing and no spin. The electron goes to the Fermi level, so the cell stays neutral. The hole's periodic images are removed by this study's own model of a Gaussian charge between grounded plates, with the oxide's calculated optical permittivity. The metal's electrons screen the hole, partly on its own atom, whose gain is counted in the bands within about 1 eV of the Fermi level. Holes are made only in the metal and within about 5.5 Å of it, since in so small a cell a further one and its images can pull the oxide's conduction band down to the Fermi level. The defect has the lowest form that a search found near its site, from starts that were built by rule or proposed by learned potentials. It's named as it was built, and its bonds show what it became. Only a few of the added and near atoms have a hole. Most near ones were picked for a bond to an added atom or for the largest change of their potential in our DFT code, so they aren't typical. The Fermi level sets its charge. Its own images are removed by that model too, with the static permittivity and a charge that is fitted to the far atoms' levels. The PAW files are Hf_sv_GW, N, O, Si_GW and Ti_sv. Where mixing didn't settle, a run went on by direct minimisation, and any error from FEXCP is that first try's.", "known_errors": "Against measurements, this study's HSE06 values (r²SCAN's at metals) were off on average by 0.32 eV (28.4%) in 55 shifts of atoms at interfaces or defects (with the right sign in 50 of the 51 of 0.3 eV or more), 0.33 eV (12.1%) in 16 shifts between layers (with the right sign in 16 of the 16 of 0.3 eV or more) and 0.42 eV (42% of a typical shift of 1 eV) in 38 lines counted from another element's or from a metal's Fermi level. Our marks are 25% with nine right signs in ten for each of the first two groups, and 0.5 eV for the third. By those, the first misses. Without GeO₂'s values, whose miss led us to change Ge's PAW file, the first group was 0.29 eV (26.6%) off, and the first misses. 49 more measured values have no calculated one. A measured peak's assignment to a bonding is itself often inferred, and some were measured on another shell, as Ga's and Ge's 3d. Of the shifts in the first two groups, O's 12 were 0.50 eV (32.1%) off. As a test of the frozen core, HSE06's shifts between gas molecules were set against all-electron ΔSCF in PySCF: Hf 4f was, on average over 3 shifts, 0.29 eV (21%) too large; Ti 2p was, in one shift, 0.29 eV (7%) too large; N 1s was, on average over 5 shifts, 0.07 eV (2%) off; O 1s was, on average over 15 shifts, 0.02 eV (1%) off. The oxide's binding energies include this model's interface dipole, and are probably too high: against 18 measurements, such stacks' barriers for electrons in our DFT code's HSE06 were 0.8 eV off on average (25%) with oxidised interfaces and 1.3 eV (42%) with stoichiometric ones, mostly too low. In r²SCAN, in two stacks on Ru, a 4 × 4 mesh of k-points lowered the metal's line by 0.12 to 0.13 eV, which can be most of a metal atom's shift, and six of the oxide's by up to 0.06 eV (6% of a shift of 1 eV). In four stacks, twice the area moved eight of the oxide's lines by −0.07 to +0.12 eV. It raised most those whose hole draws part of an electron into the oxide, as happens where the barrier is low. ", "notes": ["With the defect, N107 lies 2.8 Å from its own site in the clean stack; N107 has moved onto the site of O181; 4 bonds beyond the defect's own atoms have formed or broken, so the changes include a rearrangement of the stack.", "The clean stack has fields of its own, which a charged defect feels: its bands fall towards the boundary between the oxides from both sides, by about 1.2 eV through the SiO₂. ", "No value is given where the hole and its periodic images pull an empty level of the oxide down to the Fermi level, and so draw electrons from the metal, which sudden photoemission need not do. That is so in r²SCAN, LAK and PBEsol for Hf132 in the clean stack, Hf195 in the clean stack, Hf230 in the clean stack and Hf132 with the defect."], "conventions": "A shift is positive where the binding energy is higher, and counts from a layer's mean line in the clean stack: Hf 4f and O 1s from that of the amorphous HfO₂ and Ti 2p and N 1s from that of the electrode. A mean line is that of the layer's regular inner atoms, with their mean initial state and the mean screening of up to three of them. In the oxide they are those 3 to 5.5 Å from the metal, which screens them more than it would a thick film, and so unevenly that this zero is uncertain by a few tenths of an eV. A shift's initial-state part is that of the core's Kohn–Sham level in the ground state, and its final-state part is the rest, which comes from how the hole is screened. Each binding energy is calculated as a difference from the same line in a gas, and put on an absolute scale by the measured Ti 2p₃/₂ at 465.4 eV in TiCl₄ (as given in Kahk, Faraday Discuss., 236, 364, 2022), N 1s at 405.56 eV in NH₃ (as given in Huang, J. Chem. Theory Comput., 20, 7990, 2024) and O 1s at 539.9 eV in H₂O (as given in Huang, J. Chem. Theory Comput., 20, 7990, 2024). A shift uses no measured value. Bader charges are our DFT code's, in r²SCAN, without the hole. Atoms keep their numbers in the clean stack. A depth counts from the plane that divides two layers, which an interface's own atoms can lie on either side of. Added atoms follow the last. A change is an atom's binding energy with the defect, less its own in the clean stack. Places in Å count from the defect's centre, with z across the layers.", "mean_lines_of_the_clean_stack": [{"line": "Ti 2p", "layer": "electrode", "inner_atoms": 13, "of_which_a_hole_counts_in_the_mean": 1, "shift_eV": "the zero", "Ti 2p₃/₂ binding energy from the Fermi level, eV": {"r²SCAN": 455.13, "LAK": 455.0, "PBEsol": 455.57}, "standard_deviation_of_their_initial_state_shifts_in_PBEsol_eV": 0.04}, {"line": "N 1s", "layer": "electrode", "inner_atoms": 13, "of_which_a_hole_counts_in_the_mean": 1, "shift_eV": "the zero", "N 1s binding energy from the Fermi level, eV": {"r²SCAN": 397.18, "LAK": 397.12, "PBEsol": 397.4}, "standard_deviation_of_their_initial_state_shifts_in_PBEsol_eV": 0.04}, {"line": "Hf 4f", "layer": "amorphous HfO₂", "inner_atoms": 5, "of_which_a_hole_counts_in_the_mean": 0, "shift_eV": "the zero", "standard_deviation_of_their_initial_state_shifts_in_PBEsol_eV": 0.24}, {"line": "O 1s", "layer": "amorphous HfO₂", "inner_atoms": 14, "of_which_a_hole_counts_in_the_mean": 3, "shift_eV": "the zero", "O 1s binding energy from the Fermi level, eV": {"r²SCAN": 531.36, "LAK": 531.4, "PBEsol": 531.33}, "standard_deviation_of_their_initial_state_shifts_in_PBEsol_eV": 0.29, "part of the line that is screening by the other layers, in the continuum model, eV": -0.28}, {"line": "O 1s", "layer": "amorphous SiO₂", "inner_atoms": 12, "of_which_a_hole_counts_in_the_mean": 3, "shift_eV": {"r²SCAN": 1.3, "LAK": 1.36, "PBEsol": 1.25}, "O 1s binding energy from the Fermi level, eV": {"r²SCAN": 532.67, "LAK": 532.76, "PBEsol": 532.59}, "standard_deviation_of_their_initial_state_shifts_in_PBEsol_eV": 0.3, "part of the line that is screening by the other layers, in the continuum model, eV": -0.7}], "the_same_atoms_in_the_clean_stack": [{"atom": "Hf132", "place": "3.6 Å into the amorphous HfO₂ from the electrode's outer plane at interface 1", "bonds_angstrom": {"O181": 1.949, "O158": 2.057, "O160": 2.108, "O183": 2.156, "O180": 2.186, "O232": 2.338}, "bader_charge": 2.69}, {"atom": "Ti110", "place": "in the electrode's outer plane at interface 1", "bonds_angstrom": {"N105": 2.072, "O181": 2.083, "N80": 2.086, "N107": 2.104, "N120": 2.125, "N108": 2.156}, "bader_charge": 1.95, "Ti 2p shift, eV": {"r²SCAN": 0.35, "LAK": 0.38, "PBEsol": 0.28}, "parts_of_PBEsol's_shift_eV": {"initial_state": 0.32, "final_state": -0.04}, "Ti 2p₃/₂ binding energy from the Fermi level, eV": {"r²SCAN": 455.48, "LAK": 455.38, "PBEsol": 455.85}}, {"atom": "N107", "place": "in the electrode's outer plane at interface 1", "bonds_angstrom": {"Ti117": 2.057, "Ti109": 2.066, "Ti87": 2.09, "Ti110": 2.104, "Ti118": 2.138}, "bader_charge": -1.69, "N 1s shift, eV": {"r²SCAN": -0.56, "LAK": -0.58, "PBEsol": -0.54}, "parts_of_PBEsol's_shift_eV": {"initial_state": -0.47, "final_state": -0.07}, "N 1s binding energy from the Fermi level, eV": {"r²SCAN": 396.61, "LAK": 396.54, "PBEsol": 396.86}}, {"atom": "O309", "place": "2.1 Å into the amorphous HfO₂ from the electrode's outer plane at interface 1", "bonds_angstrom": {"Hf195": 2.038, "Ti128": 2.087, "Hf174": 2.117}, "bond_angles_degrees": [97, 124, 135], "bader_charge": -1.33, "O 1s shift, eV": {"r²SCAN": -0.82, "LAK": -0.81, "PBEsol": -0.77}, "parts_of_PBEsol's_shift_eV": {"initial_state": -0.46, "final_state": -0.31}, "O 1s binding energy from the Fermi level, eV": {"r²SCAN": 530.54, "LAK": 530.59, "PBEsol": 530.56}, "its_gain_of_electrons_with_the_hole_in_r²SCAN": -0.01}], "with_the_defect": [{"place": "2.1 Å into the amorphous HfO₂ from the electrode's outer plane at interface 1", "new_bonds_angstrom": {"N107–Hf132": 1.96, "N107–Hf174": 2.07}, "broken_bonds_angstrom": {"Ti87–N107": 4.53, "N107–Ti109": 3.55, "N107–Ti117": 4.55, "N107–Ti118": 3.55}, "atoms_with_a_hole": [{"atom": "Hf132", "which": "1.9 Å from the defect's centre", "place": "3.5 Å into the amorphous HfO₂ from the electrode's outer plane at interface 1", "bonds_angstrom": {"N107": 1.96, "O158": 2.094, "O160": 2.113, "O183": 2.202, "O180": 2.256, "O232": 2.329}, "bader_charge": 2.61}, {"atom": "Ti110", "which": "2.0 Å from the defect's centre", "place": "in the electrode's outer plane at interface 1", "bonds_angstrom": {"N107": 1.907, "N120": 2.002, "N105": 2.06, "N108": 2.178, "N80": 2.208}, "bader_charge": 1.82, "Ti 2p shift, eV": {"r²SCAN": 0.29, "LAK": 0.35, "PBEsol": 0.17}, "parts_of_PBEsol's_shift_eV": {"initial_state": -0.07, "final_state": 0.24}, "Ti 2p₃/₂ binding energy from the Fermi level, eV": {"r²SCAN": 455.42, "LAK": 455.35, "PBEsol": 455.74}, "change_eV": {"r²SCAN": -0.06, "LAK": -0.03, "PBEsol": -0.11}, "parts_of_PBEsol's_change_eV": {"initial_state": -0.39, "final_state": 0.28}}, {"atom": "N107", "which": "0.1 Å from the defect's centre", "place": "2.0 Å into the amorphous HfO₂ from the electrode's outer plane at interface 1", "bonds_angstrom": {"Ti110": 1.907, "Hf132": 1.96, "Hf174": 2.067}, "bond_angles_degrees": [101, 120, 138], "bader_charge": -1.62, "N 1s shift, eV": {"r²SCAN": -1.41, "LAK": -1.42, "PBEsol": -1.43}, "parts_of_PBEsol's_shift_eV": {"initial_state": -1.77, "final_state": 0.34}, "N 1s binding energy from the Fermi level, eV": {"r²SCAN": 395.77, "LAK": 395.69, "PBEsol": 395.97}, "its_gain_of_electrons_with_the_hole_in_r²SCAN": -0.01, "change_eV": {"r²SCAN": -0.85, "LAK": -0.85, "PBEsol": -0.89}, "parts_of_PBEsol's_change_eV": {"initial_state": -1.3, "final_state": 0.41}}, {"atom": "O309", "which": "2.8 Å from the defect's centre", "place": "2.1 Å into the amorphous HfO₂ from the electrode's outer plane at interface 1", "bonds_angstrom": {"Hf195": 2.033, "Ti128": 2.078, "Hf174": 2.127}, "bond_angles_degrees": [98, 122, 136], "bader_charge": -1.33, "O 1s shift, eV": {"r²SCAN": -0.87, "LAK": -0.87, "PBEsol": -0.81}, "parts_of_PBEsol's_shift_eV": {"initial_state": -0.47, "final_state": -0.34}, "O 1s binding energy from the Fermi level, eV": {"r²SCAN": 530.5, "LAK": 530.54, "PBEsol": 530.52}, "its_gain_of_electrons_with_the_hole_in_r²SCAN": -0.01, "change_eV": {"r²SCAN": -0.05, "LAK": -0.05, "PBEsol": -0.03}, "parts_of_PBEsol's_change_eV": {"initial_state": -0.01, "final_state": -0.02}}], "near_atoms_angstrom": {"N107": [0.04, -0.06, -0.07], "Hf132": [1.26, -0.09, 1.46], "Ti110": [0.11, 0.33, -1.94], "Hf174": [-1.99, -0.32, 0.21], "O309": [-2.12, 1.8, 0.06], "O180": [0.16, 1.74, 2.18], "N108": [-1.99, -0.24, -2.0], "O214": [-1.68, -2.38, -0.06], "O232": [2.62, -1.33, 0.03], "N105": [2.14, 0.63, -2.11], "N120": [-0.33, 2.28, -2.12], "O162": [-2.07, -0.43, 2.32], "O160": [1.31, -2.1, 2.09], "O219": [1.8, 2.8, -0.07], "Ti118": [-1.79, -2.36, -2.06], "Hf195": [-1.33, 3.02, 1.48], "Ti109": [2.63, -1.39, -2.09]}, "PBEsol's initial-state changes of the near atoms' lines, with no hole, eV": {"N107 1s": -1.3, "Hf132 4f": -0.33, "Ti110 2p": -0.39, "Hf174 4f": -0.22, "O309 1s": -0.01, "O180 1s": -0.05, "N108 1s": -0.06, "O214 1s": 0.0, "O232 1s": -0.01, "N105 1s": -0.08, "N120 1s": 0.07, "O162 1s": -0.03, "O160 1s": -0.04, "O219 1s": 0.02, "Ti118 2p": -0.24, "Hf195 4f": -0.05, "Ti109 2p": -0.25}}], "agreement_of_the_functionals_on_the_changes": {"margin": 0.1, "all methods": {"on_each_atom's_sign": {"agree": 1, "disagree": 0, "too_close_to_tell": 2}, "on_each_pair's_order": {"agree": 2, "disagree": 0, "too_close_to_tell": 1}}, "LAK against r²SCAN": {"on_each_atom's_sign": {"agree": 1, "disagree": 0, "too_close_to_tell": 2}, "on_each_pair's_order": {"agree": 2, "disagree": 0, "too_close_to_tell": 1}, "mean_difference": 0.01, "mean_absolute_difference_as_percent_of_the_mean_size": 3.1, "mean_absolute_difference_in_changes_between_atoms_as_percent_of_their_mean_size": 3.8}, "PBEsol against r²SCAN": {"on_each_atom's_sign": {"agree": 1, "disagree": 0, "too_close_to_tell": 2}, "on_each_pair's_order": {"agree": 2, "disagree": 0, "too_close_to_tell": 1}, "mean_difference": -0.0233, "mean_absolute_difference_as_percent_of_the_mean_size": 11.5, "mean_absolute_difference_in_changes_between_atoms_as_percent_of_their_mean_size": 8.8}}, "median minutes for one hole on 32 CPUs, with each functional starting from the last one's orbitals": {"PBEsol": 24.4, "r²SCAN": 14.2, "LAK": 13.1}, "run_times": ["single points of the ground state in VASP, in PBEsol, then r²SCAN, then LAK, 2 runs (310 to 311 atoms): 2,135 to 2,491 s each on 32 vCPUs (AMD EPYC).", "single points with a core hole in VASP, in PBEsol, then r²SCAN, then LAK, 18 runs (310 to 311 atoms): 1,760 to 17,104 s each on 32 vCPUs (AMD EPYC, Intel Xeon)."]}